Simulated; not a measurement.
{"material": "amorphous Sc₂Sn₂O₇ on Si", "family": "amorphous insulators on silicon, germanium and other cubic channels", "design": {"channel": "Si", "host": "Sc", "guest": "Sn", "share": 0.5, "nitrogen": 0}, "what": "band alignment of amorphous Sc₂Sn₂O₇ and Si(001), as the mean of 10 stacks", "method": "A stack is periodic, with two abrupt interfaces on Si(001), and has no native oxide, interlayer, hydrogen or fixed charge. The insulator has just enough extra anions to take the electrons of the faces' cut bonds. The insulator was melted and quenched between the faces by the learned potential PET-MAD, with every mass set to 25 u, under restraints that keep the channel whole, its back bonds free of anions, the anions apart and the film unpolarised. Then r²SCAN relaxed it for up to about eight steps at one k-point, with the channel's inner planes held, and lined up the two sides by the potentials at their atoms. The insulator's edges are medians over 6 cells of the glass alone, which PET-MAD quenched and r²SCAN relaxed. They are from PBE0 with 1/ε∞ of exact exchange, in one snapshot of PET-MAD's zero-point and 300 K vibrations. The channel's edges are HSE06's at r²SCAN's lattice, with the valence edge raised as spin–orbit coupling raises r²SCAN's. The code is our DFT code, but for the channel's lattice and spin–orbit shift and the glass's ε∞, which are VASP's. The optical permittivity is from r²SCAN in VASP.", "check_against_measurements": {"summary": "This method failed its check, against internal photoemission from one group on 12 channels and photoemission from seven groups on silicon. Between channels, a change in the insulator's conduction edge over the channel's valence edge was 0.68 eV off (root mean square), where 0.5 was allowed and predicting no change gives 0.70. A change of insulator was 0.69 eV off for electrons, against 0.64, and 0.87 for holes, against 0.92. Without silica, both were about twice as far off as predicting no change. Against internal photoemission, the conduction edges of insulators other than silica lay 0.5 eV too low on silicon, on average, and 0.5 eV too high on germanium. Barriers for holes were 0.7 eV too high on average, and Al₂O₃'s and HfO₂'s on silicon 0.9 to 2.3 eV too high. Nine of the alloy channels weren't compared, SiGe among them. The channel's gap, which the barrier for electrons subtracts, is unchecked, as are the density, the permittivity and the bonds.", "properties": {}}, "caveats": ["The potential feels no long-range field, and it sets where the ions near the interface end up, and so the interface's dipole. Melting eight pairs again in r²SCAN moved their mean barriers by up to 0.7 eV, and the standard errors leave that out.", "A stack has a gap if r²SCAN gives it over 0.3 eV at its one k-point. The others are averaged in, and the mean is unsound if they are the majority.", "By our own rule, a cell is partly crystallised if its cations' strongest Bragg peak is over half a perfect crystal's. Glassy ones have 0.15 to 0.4 of it, and some lie between.", "The hybrid's gaps of these glasses can miss those of real films by about 2 eV either way. Silica's is 9.9 eV against a measured 8.9 (Afanas'ev and Stesmans, 2000)."], "against_photoemission": "This very pair wasn't compared. In the check's LaScO₃ on Si, the insulator's conduction edge over the channel's valence edge is 0.18 eV below one group's measured value, and the barrier for holes is within 0.1 eV of what follows from that group's gap of the insulator. In the check's Sc₂O₃ on Si, the insulator's conduction edge over the channel's valence edge is 0.33 eV below one group's measured value, and the barrier for holes is 0.51 eV above what follows from that group's gap of the insulator. This design may miss by another amount.", "percent_of_stacks_with_a_gap": 40.0, "channel_gap_ev": 1.117, "values": {"electron_barrier_ev": null, "hole_barrier_ev": null, "insulator_gap_ev": 4.219, "density_g_cm3": 4.872, "optical_permittivity": 3.879}, "standard_errors_of_sampling": {"electron_barrier_ev": 0.111, "hole_barrier_ev": 0.121, "insulator_gap_ev": 0.141, "density_g_cm3": 0.084, "optical_permittivity": 0.071}, "standard_deviation_between_stacks_ev": 0.274, "with_the_glass_edges_from": {"r2scan": {"electron_barrier_ev": null, "hole_barrier_ev": null}, "hse06": {"electron_barrier_ev": null, "hole_barrier_ev": null}, "dielectric_dependent_pbe0_at_rest": {"electron_barrier_ev": null, "hole_barrier_ev": null}}, "partly_crystallised_but_counted_with_the_rest": {"stacks": "0 of 10", "cells_of_the_glass": "0 of 6"}, "definitions": "The barrier for holes is the channel's valence edge less the insulator's, and that for electrons is the insulator's conduction edge less the channel's. By our own rule, the glass's valence edge passes over one filled level for every 20 anions, which in oxides usually puts it 0.2 to 0.7 eV under the highest, and with nitrogen can put it further. Its conduction edge passes over up to as many empty levels that are spread over fewer than ten atoms.", "notes_on_the_results": {"why_null": "Most of this design's stacks have no gap, so charge can cross their interfaces and pin the line-up. The mean barriers are left null, as are those of each stack with no gap."}, "run_times": ["r²SCAN and HSE06 on the channel's crystal in our DFT code (8 atoms): 26 s on 16 vCPUs (Intel Xeon).", "melt, quench and vibrations of the glass with PET-MAD, 6 runs (110 atoms): 2,367 to 4,949 s each on 4 vCPUs (AMD EPYC).", "r²SCAN relaxation of the glass in our DFT code, 6 runs (110 atoms): 185 to 1,303 s each on 16 vCPUs (AMD EPYC, Intel Xeon).", "levels of the glass in our DFT code, once with HSE06 and twice with dielectric-dependent PBE0, 6 runs (110 atoms): 324 to 819 s each on 16 vCPUs (AMD EPYC, Intel Xeon).", "melt and quench of the insulator on the channel with PET-MAD, 10 runs (225 atoms): 967 to 1,393 s each on 16 vCPUs (AMD EPYC).", "r²SCAN relaxation of the stack in our DFT code, 10 runs (225 atoms): 146 to 430 s each on 16 vCPUs (AMD EPYC, Intel Xeon)."]}